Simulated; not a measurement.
{"formula": "Sr2AuIn7", "space_group": "P-4m2", "property": "plasma frequency and Fermi velocity", "method": {"name": "r²SCAN", "program": "The DFT code and BoltzTraP2 26.3.1", "known_error": "In our tests on 28 metals, its plasma frequencies missed the measured ones by 13% in the median and were mostly too high, most of all in the magnets Fe and FeSn, at 1.7 and 2.6 times the measured."}, "notes": ["BoltzTraP2 interpolated the bands from 8624 irreducible k-points. The sums over the Fermi surface are at 300 K, without spin–orbit coupling. The plasma frequency is Drude's, unscreened. All electrons are taken to have one mean free path λ, which isn't calculated. Correlations that make electrons heavier are left out."], "caution": "The crystal's structure or ground state is in some doubt; see the notes after the results.", "structure": {"cell": {"a": 4.759, "c": 12.259}, "sites": [["Sr", "2g", 0, 0.5, 0.2358], ["Au", "1a", 0, 0, 0], ["In", "1b", 0.5, 0.5, 0], ["In", "1c", 0.5, 0.5, 0.5], ["In", "1d", 0, 0, 0.5], ["In", "2g", 0, 0.5, 0.6427], ["In", "2g", 0, 0.5, 0.871]], "relaxed_in": "r²SCAN", "starting_structure": "a calculated one from the Alexandria database"}, "values": {"plasma_frequency_eV": 4.38, "rms_fermi_velocity_1e5_m_per_s": 8.64, "resistivity_times_mean_free_path_1e-16_ohm_m2": 23.3, "lowest_plasma_frequency_eV": 2.26, "highest_plasma_frequency_eV": 5.12, "resistivity_times_mean_free_path_along_best_axis_1e-16_ohm_m2": 17.5, "resistivity_times_mean_free_path_along_worst_axis_1e-16_ohm_m2": 68.8}, "ground_state": {"method": "r²SCAN", "program": "dft", "energy_above_hull_meV_per_atom": 42, "magnetic_order": "none"}, "notes_on_the_results": {"notes": ["The plasma frequency is 5.12 eV in the ab plane and 2.26 along c, with a root mean square of 4.38. On their own k-mesh, these sums have 0.27 states per eV and atom at the Fermi level.", "The resistivity times λ is 17.5 × 10⁻¹⁶ Ω m² in the ab plane and 68.8 along c, with a harmonic mean of 23.3.", "The remaining notes are on the crystal's structure and ground state.", "The crystal lies 42 meV per atom above another structure of this formula, one built by analogy with a form of Ca₂AuGa₇, in space group P4mm."]}, "run_times": {"this_property": ["r²SCAN single point with band energies (10 atoms, 192 k-points, bands at 40 k-points): 34 s on 4 vCPUs (Intel Xeon).", "r²SCAN single point with band energies, 16 runs (10 atoms, 192 k-points): from 21 s (bands at 90 k-points) to 3.9 min (bands at 2,156 k-points) on 16 vCPUs (Intel Xeon), summing to 24 min.", "BoltzTraP2, band interpolation and Boltzmann transport, 5 runs (10 atoms, 4 bands): from 5 s (192 irreducible k-points) to 16 s (1,245 irreducible k-points) on 4 vCPUs (AMD EPYC), summing to 40 s.", "BoltzTraP2, band interpolation and Boltzmann transport, 2 runs (10 atoms, 4 bands): 58 s (3,248 irreducible k-points) and 8.4 min (8,624 irreducible k-points) on 32 vCPUs (AMD EPYC).", "Together these used 11 vCPU-hours."]}}